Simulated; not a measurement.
{"material": "amorphous SiO₂/largely crystalline HfO₂ with an oxide layer of 50% Mg and 50% Zr", "family": "dipole layers between amorphous silica and largely crystalline hafnia", "design": {"dopant": "Zr", "codopant": "Mg", "share": 50}, "added_cations_1e14_per_cm2": {"Mg": 3.63, "Zr": 3.63}, "method": "Learned potentials made this structure. NEP89 quenched the two films, and PET-MAD relaxed them, and then, with every mass set to 25 u, melted the middle of the stack at 5000 K, held it at 3200 K for 4.5 ps, cooled it to 1400 K in 9 ps and then to 100 K, and relaxed it. r²SCAN at 500 eV (PAW, Γ point, dipole correction) then relaxed it for up to 12 steps, towards 0.12 eV/Å. Atoms tagged 0 stayed where the potentials put them, and those tagged 2 moved as one body. The undoped stacks' and crystalline oxides' values were calculated beforehand in the DFT code, with the same PAW files. A threshold shift is the vacuum step of a blank, which is the same stack with a layer of HfO₂, less this stack's.", "check_against_measurements": "This method missed its check: for six elements, differences between mean shifts were 0.32 V off, where 0.25 was allowed and predicting no change gives 0.44. That supports a large change's direction, and not its size. The other quantities are unchecked. No measured shift was compared for Zr.", "limits": "There is no silicon channel, gate metal or fixed charge, and the layer was put at the interface by hand. The potentials have no explicit long-range electrostatics. PET-MAD's energies favour large dipoles more than r²SCAN's do, so it probably exaggerates differences between layers. The slab's free faces can set its gap. The melt's height is fixed by an assumed volume for each oxide, which the added thickness mostly repeats.", "note": "This is one small glass. Its step scatters from glass to glass by 0.6 to 1.2 V, depending on the layer, so only the mean of many is a prediction. A state's shares are as the DFT code divides it among the atoms, and another division would give other shares.", "zero_of_the_shifts": "The blank only adds HfO₂ to HfO₂, which should shift nothing, yet its vacuum step lies 0.26 ± 0.05 V from that of the stack with no layer, for an unknown cause. So the zero of these shifts is unsure by about that much, and those from the blank were mostly more negative than the measured ones. This layer's mean shift is negative from the blank and positive from the stack with no layer, so the calculation doesn't show which way it moves a threshold.", "threshold_shift_of_all_cells_V": {"mean": -0.186, "standard_error": 0.068, "cells": 127, "mean_from_the_stack_with_no_layer": 0.075}, "r2SCAN": {"vacuum_step_hafnia_less_silica_eV": -2.068, "slab_gap_eV": 3.754, "highest_filled_state_shares": {"O": 0.94, "Si": 0.04, "Hf": 0.0, "Zr": 0.0, "Mg": 0.02}, "lowest_empty_state_shares": {"O": 0.4, "Si": 0.0, "Hf": 0.5, "Zr": 0.1, "Mg": 0.0}, "threshold_shift_V": 0.378, "largest_force_left_eV_per_angstrom": 0.095, "dopants": {"Mg": {"effective_coordination_number": 3.92, "oxygen_bond_angstrom": 2.006, "share_of_its_oxygens_on_Si": 0.67, "share_of_its_oxygens_on_Hf": 0.47}, "Zr": {"effective_coordination_number": 5.25, "oxygen_bond_angstrom": 2.086, "share_of_its_oxygens_on_Si": 0.55, "share_of_its_oxygens_on_Hf": 0.45}}, "Si_O_Si_bridges": 39, "oxygens_on_one_Si": 18, "O_O_bonds": 0}, "structure_from_the_learned_potentials": {"cell_angstrom": [10.5, 10.5, 29.0], "elements": "O O O O O O O O O Si O O Si Si O Si Si Si O O O O O O O Si O O O O O Si O O O O O O O O O O Si Si Si O Si O O O Si O O O Si Si O O Si Si Si O Si O Si Si O O Si O Si Si O Hf O O O O O O O Hf Hf O O O Hf Hf O Hf O O O Hf Hf O Hf O O O Hf O O O O O O Hf O O O O Hf O O Hf O Hf Hf O O O O Hf O Hf O O O O O Hf O Hf Hf O Hf Hf O Hf O Hf O O O Zr O O O Mg O O Mg O O O Zr O O O Mg Mg Zr Zr", "tags": "10010001001010111010110111011000110111100011001000000010111011111011000022212112122111212112221111111212121121222111112212211211122222122122212211111111111111111111", "positions_angstrom": [[1.236, 0.35, 10.378], [7.977, 2.748, 7.064], [0.426, 9.484, 7.646], [2.857, 10.458, 15.25], [2.584, 2.646, 5.936], [4.185, 0.449, 6.398], [9.515, 9.741, 5.46], [1.625, 5.554, 10.081], [2.039, 4.202, 7.963], [7.746, 1.691, 8.26], [10.39, 7.307, 11.766], [6.371, 1.012, 7.803], [2.054, 1.517, 9.691], [0.568, 9.525, 6.02], [0.564, 3.572, 14.858], [5.425, 5.522, 9.789], [0.037, 5.998, 12.732], [9.56, 9.828, 8.434], [6.708, 9.839, 10.269], [1.297, 8.131, 5.522], [8.552, 6.408, 10.205], [1.099, 2.868, 10.023], [8.597, 4.931, 5.822], [8.048, 8.292, 12.116], [7.416, 1.964, 9.824], [1.304, 4.188, 10.919], [0.085, 3.268, 6.434], [5.779, 3.278, 13.546], [5.91, 7.127, 9.862], [8.351, 9.051, 7.679], [9.152, 0.88, 8.264], [5.559, 10.349, 7.056], [5.162, 4.612, 11.102], [7.337, 7.606, 14.612], [2.138, 6.81, 7.698], [3.541, 1.876, 10.328], [9.506, 9.057, 9.944], [6.05, 1.326, 11.999], [0.011, 4.603, 11.845], [9.245, 4.48, 8.406], [2.243, 1.184, 8.089], [7.773, 6.522, 7.774], [7.207, 8.719, 13.469], [4.216, 8.714, 12.342], [9.147, 3.828, 6.898], [1.614, 5.299, 5.64], [9.648, 3.023, 15.275], [8.038, 7.598, 5.437], [1.598, 0.23, 5.687], [6.657, 4.666, 9.033], [1.607, 3.85, 6.444], [4.051, 5.562, 8.956], [10.165, 6.702, 6.802], [6.602, 9.758, 5.916], [7.201, 0.766, 10.938], [1.216, 6.734, 6.363], [0.855, 0.443, 13.531], [3.798, 7.178, 12.733], [5.572, 8.756, 9.754], [2.69, 1.112, 6.519], [2.978, 6.391, 13.877], [9.507, 6.078, 13.948], [9.064, 7.787, 10.936], [4.301, 8.877, 10.743], [2.492, 0.458, 13.747], [8.066, 5.465, 8.954], [9.983, 1.798, 16.395], [8.532, 0.676, 11.806], [8.619, 6.443, 6.401], [5.19, 9.317, 8.287], [2.451, 5.576, 8.711], [8.099, 9.102, 6.067], [5.524, 3.963, 21.746], [4.055, 7.463, 23.133], [2.759, 2.216, 23.508], [6.24, 5.506, 15.978], [5.201, 9.213, 23.559], [1.68, 5.75, 19.899], [9.466, 1.898, 19.36], [8.054, 3.964, 21.556], [6.928, 2.145, 19.874], [6.641, 5.713, 22.037], [1.39, 2.216, 22.033], [1.698, 2.294, 19.893], [6.94, 3.844, 18.047], [4.501, 3.872, 17.344], [1.392, 9.215, 22.031], [0.5, 2.319, 18.102], [10.452, 2.213, 23.56], [2.988, 0.527, 19.436], [4.13, 5.816, 19.2], [2.76, 9.218, 23.506], [2.758, 5.719, 23.507], [4.054, 0.463, 23.136], [3.058, 4.014, 19.38], [4.379, 0.456, 17.878], [5.693, 2.1, 17.994], [6.024, 2.133, 15.84], [1.535, 0.518, 18.015], [4.211, 2.347, 19.471], [2.317, 8.862, 16.236], [2.805, 7.465, 21.549], [1.65, 9.236, 19.9], [5.199, 5.712, 23.559], [0.39, 9.313, 16.209], [8.009, 5.716, 23.512], [9.238, 9.176, 19.095], [5.482, 9.278, 18.331], [0.274, 3.966, 21.747], [9.456, 5.836, 19.775], [0.276, 7.465, 21.746], [10.453, 9.215, 23.559], [9.305, 7.464, 23.139], [1.395, 7.486, 17.933], [9.144, 6.689, 17.368], [5.187, 3.98, 15.314], [3.841, 8.244, 17.579], [0.315, 5.71, 18.308], [4.053, 3.962, 23.137], [8.055, 0.465, 21.554], [9.745, 3.992, 18.067], [8.011, 2.217, 23.513], [8.056, 7.464, 21.554], [8.158, 0.366, 19.494], [6.932, 5.652, 19.829], [6.642, 2.215, 22.039], [4.191, 9.251, 19.846], [6.865, 9.159, 19.94], [2.712, 7.39, 15.088], [2.804, 0.465, 21.55], [5.526, 0.465, 21.746], [9.307, 0.463, 23.137], [0.276, 0.465, 21.742], [1.39, 5.716, 22.033], [2.881, 7.603, 19.393], [5.201, 2.214, 23.563], [6.642, 9.214, 22.036], [8.173, 7.418, 19.327], [5.528, 7.464, 21.745], [9.304, 3.964, 23.14], [8.01, 9.217, 23.511], [8.32, 3.875, 19.473], [2.802, 3.965, 21.552], [10.452, 5.715, 23.561], [8.56, 4.151, 15.644], [8.311, 6.145, 15.542], [7.653, 10.131, 14.186], [1.54, 5.922, 13.334], [2.565, 3.895, 11.906], [2.066, 3.665, 13.782], [6.567, 7.489, 17.985], [5.657, 8.968, 13.034], [10.43, 0.358, 11.722], [3.138, 9.81, 12.792], [8.864, 2.052, 14.195], [6.906, 0.344, 17.93], [4.409, 2.879, 11.796], [3.169, 1.936, 13.484], [1.697, 4.047, 17.911], [3.595, 4.946, 14.413], [0.414, 9.299, 18.235], [10.083, 0.221, 15.078], [5.786, 5.544, 18.05], [6.981, 1.563, 13.942]]}, "structure_after_r2SCAN": {"cell_angstrom": [10.5, 10.5, 29.0], "elements": "O O O O O O O O O Si O O Si Si O Si Si Si O O O O O O O Si O O O O O Si O O O O O O O O O O Si Si Si O Si O O O Si O O O Si Si O O Si Si Si O Si O Si Si O O Si O Si Si O Hf O O O O O O O Hf Hf O O O Hf Hf O Hf O O O Hf Hf O Hf O O O Hf O O O O O O Hf O O O O Hf O O Hf O Hf Hf O O O O Hf O Hf O O O O O Hf O Hf Hf O Hf Hf O Hf O Hf O O O Zr O O O Mg O O Mg O O O Zr O O O Mg Mg Zr Zr", "tags": "10010001001010111010110111011000110111100011001000000010111011111011000022212112122111212112221111111212121121222111112212211211122222122122212211111111111111111111", "positions_angstrom": [[1.186, 0.366, 10.383], [7.977, 2.748, 7.064], [0.426, 9.484, 7.646], [2.872, 10.462, 15.225], [2.584, 2.646, 5.936], [4.185, 0.449, 6.398], [9.515, 9.741, 5.46], [1.626, 5.547, 10.082], [2.039, 4.202, 7.963], [7.746, 1.691, 8.26], [10.442, 7.314, 11.725], [6.371, 1.012, 7.803], [2.023, 1.511, 9.682], [0.568, 9.525, 6.02], [0.623, 3.539, 14.923], [5.423, 5.512, 9.786], [0.113, 6.021, 12.697], [9.56, 9.828, 8.434], [6.781, 9.797, 10.209], [1.297, 8.131, 5.522], [8.566, 6.402, 10.206], [1.07, 2.87, 9.997], [8.597, 4.931, 5.822], [8.105, 8.288, 12.109], [7.423, 1.962, 9.823], [1.298, 4.175, 10.904], [0.085, 3.268, 6.434], [5.908, 3.227, 13.435], [5.913, 7.115, 9.859], [8.351, 9.051, 7.679], [9.152, 0.88, 8.264], [5.559, 10.349, 7.056], [5.145, 4.596, 11.091], [7.324, 7.533, 14.56], [2.138, 6.81, 7.698], [3.511, 1.864, 10.319], [9.509, 9.063, 9.939], [5.972, 1.25, 11.912], [0.027, 4.602, 11.858], [9.245, 4.48, 8.406], [2.243, 1.184, 8.089], [7.773, 6.522, 7.774], [7.302, 8.707, 13.478], [4.319, 8.754, 12.358], [9.147, 3.828, 6.898], [1.614, 5.299, 5.64], [9.676, 2.958, 15.193], [8.038, 7.598, 5.437], [1.598, 0.23, 5.687], [6.657, 4.666, 9.033], [1.607, 3.85, 6.444], [4.051, 5.562, 8.956], [10.165, 6.702, 6.802], [6.602, 9.758, 5.916], [7.151, 0.739, 10.882], [1.216, 6.734, 6.363], [0.878, 0.442, 13.491], [3.96, 7.189, 12.701], [5.604, 8.739, 9.732], [2.69, 1.112, 6.519], [3.094, 6.377, 13.796], [9.628, 6.112, 13.951], [9.103, 7.782, 10.915], [4.382, 8.929, 10.763], [2.51, 0.46, 13.725], [8.066, 5.465, 8.954], [9.949, 1.687, 16.275], [8.424, 0.702, 11.861], [8.619, 6.443, 6.401], [5.19, 9.317, 8.287], [2.451, 5.576, 8.711], [8.099, 9.102, 6.067], [5.593, 3.864, 21.598], [4.123, 7.364, 22.986], [2.828, 2.117, 23.36], [6.28, 5.411, 15.862], [5.27, 9.114, 23.411], [1.738, 5.642, 19.759], [9.528, 1.788, 19.191], [8.123, 3.865, 21.408], [6.992, 2.041, 19.728], [6.71, 5.614, 21.889], [1.459, 2.117, 21.886], [1.749, 2.193, 19.735], [7.003, 3.745, 17.911], [4.56, 3.781, 17.211], [1.46, 9.116, 21.883], [0.564, 2.22, 17.927], [10.521, 2.114, 23.412], [3.047, 0.428, 19.288], [4.183, 5.718, 19.07], [2.829, 9.119, 23.358], [2.827, 5.62, 23.359], [4.123, 0.364, 22.988], [3.122, 3.908, 19.229], [4.438, 0.353, 17.744], [5.758, 1.988, 17.836], [6.098, 2.042, 15.71], [1.598, 0.402, 17.861], [4.269, 2.247, 19.322], [2.352, 8.826, 16.147], [2.873, 7.366, 21.401], [1.709, 9.14, 19.756], [5.268, 5.613, 23.411], [0.413, 9.205, 16.083], [8.078, 5.617, 23.365], [9.291, 9.075, 18.975], [5.538, 9.176, 18.203], [0.343, 3.866, 21.599], [9.529, 5.739, 19.649], [0.344, 7.366, 21.598], [10.522, 9.116, 23.411], [9.374, 7.365, 22.991], [1.439, 7.388, 17.808], [9.181, 6.6, 17.277], [5.253, 3.88, 15.192], [3.877, 8.161, 17.473], [0.38, 5.606, 18.178], [4.122, 3.863, 22.989], [8.123, 0.366, 21.406], [9.81, 3.896, 17.927], [8.079, 2.117, 23.366], [8.125, 7.364, 21.407], [8.216, 0.266, 19.346], [6.999, 5.552, 19.686], [6.711, 2.116, 21.891], [4.256, 9.15, 19.725], [6.92, 9.07, 19.798], [2.842, 7.363, 15.018], [2.873, 0.366, 21.402], [5.595, 0.366, 21.599], [9.376, 0.364, 22.99], [0.344, 0.366, 21.595], [1.458, 5.617, 21.885], [2.94, 7.502, 19.254], [5.27, 2.114, 23.416], [6.711, 9.115, 21.888], [8.236, 7.314, 19.181], [5.597, 7.364, 21.598], [9.373, 3.865, 22.992], [8.079, 9.118, 23.364], [8.383, 3.765, 19.324], [2.871, 3.866, 21.404], [10.52, 5.616, 23.413], [8.575, 4.085, 15.533], [8.346, 6.082, 15.46], [7.882, 10.063, 14.228], [1.638, 5.95, 13.252], [2.548, 3.852, 11.888], [2.086, 3.668, 13.781], [6.615, 7.388, 17.849], [5.756, 9.077, 13.067], [10.385, 0.442, 11.735], [3.199, 9.809, 12.801], [8.952, 2.07, 14.017], [6.967, 0.243, 17.785], [4.395, 2.857, 11.77], [3.202, 1.943, 13.488], [1.77, 3.943, 17.766], [3.682, 4.91, 14.299], [0.453, 9.191, 18.111], [9.998, 0.075, 14.973], [5.835, 5.444, 17.924], [7.094, 1.498, 13.75]]}, "run_times": ["melt and quench of 2 cells with the learned potential PET-MAD, 64 runs (164 atoms): 2,145 to 4,724 s each on 4 vCPUs (AMD EPYC, Intel Xeon).", "r²SCAN relaxation, 127 runs (164 atoms): 98 to 1,416 s each on 16 vCPUs (AMD EPYC, Intel Xeon).", "HSE06 single point, 4 runs (164 atoms): 370 to 740 s each on 16 vCPUs (AMD EPYC, Intel Xeon)."]}